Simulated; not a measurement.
{"formula": "TlOsF6", "space_group": "R-3m", "property": "refractive index and optical absorption", "method": {"name": "r²SCAN by independent particles, moved to HSE06's gap, without excitons, local fields, phonons or spin–orbit coupling", "program": "dft", "known_error": "We have no test on magnets, and in our tests on 54 other crystals with direct gaps over 1.2 eV, it missed the refractive index measured below the gap by 3% on average."}, "notes": ["In a magnet one shift for all transitions is crude, and those within an ion's own shell, which colour many such crystals, are missing. With Tl, spin–orbit coupling could lower the edge by anything from almost nothing to about 1.2 eV, and no value from this spectrum is corrected for that. If p, d or f levels of Tl and Os form a band edge, spin–orbit coupling mixes them, which can brighten a weak or forbidden transition, though not one that parity forbids.", "Spin–orbit coupling, which is left out, may change the gap and this spectrum.", "The onsets share the error of HSE06's gap. In our one test on a magnet of a 4d or 5d metal HSE06's gap was about 2 eV wider than the measured one, and in 44 magnetic insulators of 3d metals it missed by 0.7 eV on average.", "The remaining notes are on the crystal's structure and ground state.", "With spin–orbit coupling a gap in r²SCAN is usually too narrow, so it needn't be nearer the real one than the gap without.", "The magnetic orders were compared without spin–orbit coupling, which is strong on Os, and can change which is lowest.", "r²SCAN can choose the wrong magnetic order, or give one to a crystal that really has none."], "caution": "Some of these results are doubtful; see the notes after them.", "structure": {"cell": {"a": 5.524, "c": 15.351}, "sites": [["Tl", "3a", 0, 0, 0], ["Os", "3b", 0, 0, 0.5], ["F", "18h", 0.1601, 0.8399, 0.4281]], "relaxed_in": "r²SCAN", "starting_structure": "a calculated one from the Alexandria database"}, "values": {"refractive_index_at_long_wavelengths": 1.68, "electronic_permittivity": 2.84, "refractive_index_at_589_nm": 1.71, "refractive_index_at_589_nm_by_polarisation": {"across c": 1.71, "along c": 1.72}, "birefringence_at_long_wavelengths": 0.011, "birefringence_at_589_nm": 0.012, "abbe_number": 31, "onset_of_direct_absorption_at_1_per_μm_eV": 3.62, "onset_above_band_gap_eV": 0.11, "onset_of_direct_absorption_at_10_per_μm_eV": 3.71, "direct_absorption_at_589_nm_per_μm": 0, "efficiency_of_an_ideal_solar_cell_0.5_μm_thick_by_direct_absorption_percent": 0.7}, "ground_state": {"method": "r²SCAN", "program": "dft", "energy_above_hull_meV_per_atom": 30, "magnetic_order": "antiferromagnetic"}, "notes_on_the_results": {"notes": ["Every transition is moved up by 1.46 eV, which makes the least direct gap 3.60 eV, as in HSE06. The band gap in HSE06 is 3.51 eV, and without phonons nothing is absorbed between the two.", "The transition across r²SCAN's least direct gap is weak: its Kane energy 2|p|²/m is 0.01 eV, as a mean over polarisations (0.02 across c and 0.00 along c). No transition at that point up to 3.0 eV higher has a mean Kane energy of 1 eV.", "The polarisations' onsets lie close together: their spread, from where one reaches 1 per μm to where all do, is 0.04 eV.", "Up to 11 eV, the mean ε₂, smoothed by 0.1 eV, has 6 peaks, of which the lowest in energy and the most prominent are 0.59 at 3.7 eV, 1.3 at 5.6 eV, 5.0 at 6.8 eV and 5.7 at 10.4 eV.", "The order of its spins splits polarisations that the given structure makes alike, so the spread of the onsets is unsure, and the birefringence may owe something to that order.", "The remaining notes are on the crystal's structure and ground state.", "The crystal lies 30 meV per atom above another structure of this formula, one from our own calculations in space group R-3.", "Without a U, the gap in r²SCAN of a compound with moments on an open d shell can be several times too narrow."]}, "run_times": {"this_property": ["HSE06 single point with band energies (16 atoms, 30 k-points, bands at 7 k-points, spin-polarised): 59 s on 16 vCPUs (AMD EPYC).", "r²SCAN single point with independent-particle optics (16 atoms, 200 k-points, 136 bands, k·p interpolation between the k-points, spin-polarised): 44 s on 16 vCPUs (AMD EPYC).", "r²SCAN single point with independent-particle optics (16 atoms, 200 k-points, 1 k-point for the optics, 35 empty bands, spin-polarised): 54 s on 16 vCPUs (AMD EPYC).", "Together these used 42 vCPU-minutes."]}}